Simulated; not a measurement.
{"formula": "In6WO12", "space_group": "R-3", "property": "lattice thermal conductivity", "of": {"temperature_K": 300}, "method": {"name": "the phonons' Boltzmann equation with three-phonon, four-phonon and isotope scattering, and wave-like tunnelling between branches, on forces from r²SCAN", "program": "The DFT code, phono3py 4.13 and FourPhonon 1.3, with our own scripts for the force constants", "known_error": "In our test of r²SCAN near 300 K on 44 crystals that are bonded in three dimensions, it lay typically 13% above single crystals' measured values and 50% above polycrystals', and one in ten was off by a factor of 2."}, "notes": ["The conductivity is a mean over directions, for the perfect lattice as it is at 0 K, whether or not that survives to this temperature.", "The force constants were fitted to the forces in 74 randomly displaced supercells, with Born charges found by perturbation theory with r²SCAN.", "The strongest bonds set the cubic forces' share, which says little of a loosely held atom.", "The carriers' medians are weighted by the heat that each mode carries, and that of the free path needn't be the product of the other two. These medians follow whichever modes still carry the heat, so more scattering can raise them.", "Branches are counted from the lowest at each wavevector.", "The phonons' mesh has 375 wavevectors, and a listed mode's share of the heat is that of all its equivalent wavevectors together. The modes nearest Γ also stand for the longer waves that the mesh misses, so their shares, and those of the lowest frequencies, depend on the mesh.", "Tunnelling between branches is in the conductivity, and is left out of the shares of the heat and of the medians. Tunnelling isn't calculated again for any figure in grains, with one isotope or without four-phonon scattering.", "The grains' walls are taken to scatter every phonon.", "Wavevectors q are in the reciprocal axes of the conventional cell.", "The values leave out spin–orbit coupling.", "The remaining notes are on the crystal's structure and ground state.", "The gap in r²SCAN is typically 20 to 30% too narrow, by our tests."], "values": {"conductivity_W_per_m_K": 3.5, "conductivity_by_axis_W_per_m_K": {"a": 3.2, "b": 3.2, "c": 4.1}, "isotopically_pure_conductivity_W_per_m_K": 3.5, "conductivity_in_100_nm_grains_W_per_m_K": 2.6, "lattice_thermal_diffusivity_mm2_per_s": 1.3, "isochoric_heat_capacity_MJ_per_m3_K": 2.64, "heat_carriers": {"median_free_path_nm": 37, "median_speed_km_per_s": 2.9, "median_lifetime_ps": 11, "percent_of_heat_capacity_that_carries_half_the_heat": 0.32}, "frequency_below_which_heat_is_carried_cm-1": {"50%": 49, "90%": 169}, "percent_of_heat_by_frequency_cm-1": {"0 to 50": 51, "50 to 100": 29, "100 to 150": 9, "150 to 200": 4, "200 to 250": 2, "250 to 300": 2, "300 to 350": 1, "over 350": 4}, "percent_of_heat_by_branch": {"1": 19, "2": 29, "3": 28, "4": 2, "5": 2, "6": 1, "7 to 57": 20}, "modes_that_carry_the_most_heat": [{"branch": 3, "at": "q = (1/5, 0, 0)", "equivalent_wavevectors": 6, "frequency_cm-1": 46, "speed_km_per_s": 5.5, "lifetime_ps": 19, "percent_of_heat": 10.2}, {"branch": 2, "at": "q = (1/5, 0, 0)", "equivalent_wavevectors": 6, "frequency_cm-1": 27, "speed_km_per_s": 3.3, "lifetime_ps": 48, "percent_of_heat": 9.3}, {"branch": 3, "at": "q = (0, 1/5, 1/5)", "equivalent_wavevectors": 6, "frequency_cm-1": 67, "speed_km_per_s": 5.6, "lifetime_ps": 13, "percent_of_heat": 6.4}, {"branch": 3, "at": "q = (0, 0, 1/5)", "equivalent_wavevectors": 2, "frequency_cm-1": 45, "speed_km_per_s": 6.0, "lifetime_ps": 19, "percent_of_heat": 4.2}, {"branch": 3, "at": "q = (1/5, 0, 1/5)", "equivalent_wavevectors": 6, "frequency_cm-1": 63, "speed_km_per_s": 5.2, "lifetime_ps": 9.5, "percent_of_heat": 4.0}, {"branch": 1, "at": "q = (1/5, 0, 0)", "equivalent_wavevectors": 6, "frequency_cm-1": 22, "speed_km_per_s": 2.8, "lifetime_ps": 24, "percent_of_heat": 3.4}, {"branch": 1, "at": "q = (0, 0, 1/5)", "equivalent_wavevectors": 2, "frequency_cm-1": 24, "speed_km_per_s": 3.1, "lifetime_ps": 44, "percent_of_heat": 2.6}, {"branch": 2, "at": "q = (0, 0, 1/5)", "equivalent_wavevectors": 2, "frequency_cm-1": 24, "speed_km_per_s": 3.1, "lifetime_ps": 44, "percent_of_heat": 2.6}], "heat_capacity_weighted_anharmonic_linewidth_percent_of_frequency": 3.9, "cubic_forces_at_classical_thermal_displacements_percent_of_harmonic": 16, "four_phonon_percent_of_heat_carrying_phonons_scattering": 7, "tunnelling_percent_of_conductivity": 19}, "structure": {"cell": {"a": 9.518, "c": 8.95}, "sites": [["In", "18f", 0.0331, 0.2493, 0.6442], ["W", "3a", 0, 0, 0], ["O", "18f", 0.0167, 0.1766, 0.8813], ["O", "18f", 0.0193, 0.2186, 0.3945]], "relaxed_in": "r²SCAN", "starting_structure": "a measured one from the Crystallography Open Database"}, "ground_state": {"method": "r²SCAN", "program": "dft", "energy_above_hull_meV_per_atom": 7, "magnetic_order": "none"}, "notes_on_the_results": {"notes": ["The conductivity would be 6% higher without four-phonon scattering, and unchanged in the relaxation-time approximation.", "Our own correction for the longest sound waves, which phono3py's mesh samples poorly, gives 16% of the conductivity.", "A separate calculation of its harmonic spectrum, by frozen waves, found no imaginary mode at its own wavevectors."]}, "run_times": {"this_property": ["Drawing of randomly displaced supercells: 2 s on 4 vCPUs (Intel Xeon).", "r²SCAN single point, 66 runs: from 9 s (57 atoms, 2×2×2 k-mesh) to 54 s (95 atoms, 4 k-points) on 16 vCPUs, summing to 27 min.", "r²SCAN single point, 12 runs: from 28 s to 38 s (both of those: 57 atoms, 4 k-points) on 4 vCPUs (Intel Xeon), summing to 6.9 min.", "r²SCAN DFPT permittivity and Born charges with their ground state (19 atoms, 81 k-points, 200-point k-mesh for the field's response in a reduced basis): 2.8 min on 16 vCPUs (AMD EPYC).", "phono3py and FourPhonon, phonon Boltzmann transport with three-phonon scattering and randomly sampled four-phonon processes, after a fit of force constants to given forces (19 atoms, 375 three-phonon q-points): 2.5 min on 16 vCPUs (AMD EPYC).", "Together these used 9.0 vCPU-hours."]}}